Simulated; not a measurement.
{"property": "hyperfine couplings of a paramagnetic defect, as ESR and ENDOR would see them", "host": "4H-SiC", "formula": "SiC", "defect": "Cl on a site of C next to Sc on a site of Si", "symbol": "Cl_C–Sc_Si", "charge": -1, "spin_S": "1/2", "lies_on": "the hexagonal site of C and the quasi-cubic site of Si", "method": "Every coupling is calculated by DFT, and not measured, in the plane-wave PAW program VASP 6.6.1 (a patched build), with the tensors as in Szász, Hornos, Marsman and Gali (Phys. Rev. B 88, 075202). Each is under its method's name: the screened hybrid HSE06; DD-PBE0, an unscreened hybrid with a share of 1/ε∞ = 0.151 of exact exchange (with ε∞ from r²SCAN in our DFT code); the meta-GGA r²SCAN; or the GGA PBEsol. With less exact exchange a trapped carrier tends to spread further. The cell has 160 sites, on r²SCAN's lattice from our DFT code, with the Γ point alone, a cutoff of 400 eV and the PAW files C, Cl_GW, Sc_sv and Si_GW. The starting structure and the spin came from an earlier search over sites, shapes and spins, in r²SCAN and HSE06 in our DFT code. HSE06 relaxed it at that spin, aiming at forces under 0.05 eV/Å. Each method was then made self-consistent at that one structure and spin, from HSE06's orbitals. To show the one k-point's error, which is probably smaller in the hybrids, PBEsol was also run on a 2×2×2 Monkhorst–Pack mesh. The contact term includes VASP's perturbative term for the core's polarisation at C and Sc, which VASP finds with a GGA's potential in every method. It leaves out the frozen core's polarisation at Cl and Si. The calculation is scalar-relativistic, with no spin–orbit coupling, and so has no g shift and no orbital term. It has no vibrations either. Nuclear spins, moments and abundances are from EasySpin's table, after Stone (IAEA INDC(NDS)-0658 and 0650).", "lab_check": "For nuclei other than transition-metal guests' own, the method passed its check against 73 measured couplings of 45 centres: HSE06's median error in a coupling's size was 7%, with 65 within 30%. DD-PBE0's was 7%, r²SCAN's 10% and PBEsol's 19%. HSE06's median error in 16 measured quadrupole couplings' sizes was 8%, and 58 of 71 centres had the point group of their source's model. Signs weren't checked, and many of the measured values were read from abstracts or from others' tables. Another 8 measured centres have no finished calculation.", "known_error": "In tests in HSE06 on a few centres, the largest coupling of the atom with the most spin changed by up to 7% in a cell twice as large (5 centres, in SiC, AlN, Si₃N₄ and HfO₂), by up to 3% with a higher cutoff and finer grids (9 centres), and by under 1% when relaxed further (10). In the first two of those tests, weaker couplings changed by up to 11% and 6%. All of those were at the Γ point. For five more centres in smaller cells of InGaZnO₄, In₂O₃ and ZnO, three of them at a mean-value point, the higher cutoff and finer grids changed none by over 4%. In narrower gaps the spin reaches further, and the errors are larger: for Se⁺ in Si, in PBEsol, 512 sites on a mesh changed the nearest Si's coupling by about 20%, and a weaker one by over a factor of two. Each PAW file was tested on a few small radicals or free ions, against all-electron X2C in PySCF in the same functional, with the coupling's operator by our own code. Each isotope below has VASP's error in a for the worst test with s-like spin, and for the worst with pure p or d spin, whose a comes from polarisation alone, where there was such a test. Those errors are percentages of the all-electron HSE06 value, and a positive one lies on the side away from zero. With p or d spin, much of r²SCAN's and PBEsol's difference from HSE06 in a is this error in the core's treatment, so b and the atoms' spins compare the functionals more fairly. The field gradients weren't tested in that way. Quadrupole couplings of B, Zn, Ga, Ge and In may be somewhat off. Searching 61 defects again, with three times the random moves, found a lower state at 7 of their 183 stable charges (4%).", "definitions": "Couplings are for H = S·A·I, with the state's whole spin S, and include the sign of the isotope's magnetic moment. The isotropic part a is the contact term. The axial part b is half of the dipolar principal value of largest size, so an axial tensor has a + 2b along its axis and a − b across it. At g = 2, 28.0 MHz splits a line by 1 mT. Vzz is the electric field gradient's principal value of largest size, and η is |Vxx − Vyy|/|Vzz|. In the methods other than HSE06, b and Vzz are from the principal values whose axes lie nearest to HSE06's. An atom's spin is the net spin, in electrons, of all the space that is nearer to it than to any other atom, so a vacancy's is shared among its neighbours. The parts by angular momentum are those within its PAW sphere, which misses much of a diffuse orbital and can take in some of a neighbour's. Places are in Å from the defect's middle. They and the axes are in the Cartesian frame of the primitive cell below. A small v is a vacancy.", "structure_in_HSE06": {"in_words": "One Cl lies 0.35 Å from a 4-fold site of C, with 3 Si at 2.14 to 2.59 Å and 1 Sc at 2.33 Å. One Sc lies on a 4-fold site of Si, with 3 C at 2.06 to 2.14 Å and 1 Cl at 2.33 Å. Those two atoms are 2.33 Å apart. Of the host's other atoms, these have drawn together: Si–Si from 3.08 to 2.42 Å, Si–Si from 3.08 to 2.50 Å and Si–Si from 3.08 to 2.50 Å.", "atoms_as_element_x_y_z_spin": ["Cl 0.98 0.56 -0.30 0.03", "Sc -0.98 -0.56 0.30 0.01", "C -2.63 0.52 -0.30 0.00", "C -0.85 -2.54 -0.29 0.00", "C -0.85 -0.50 2.43 0.00", "Si 2.52 -0.67 0.53 0.03", "Si 0.69 2.73 0.62 0.31", "Si 0.67 0.38 -2.86 0.00"]}, "spin_on_all_atoms_by_element": {"HSE06": {"C": 0.27, "Cl": 0.03, "Sc": 0.01, "Si": 0.7}, "DD-PBE0": {"C": 0.27, "Cl": 0.03, "Sc": 0.01, "Si": 0.69}, "r²SCAN": {"C": 0.27, "Cl": 0.03, "Sc": 0.01, "Si": 0.7}, "PBEsol": {"C": 0.29, "Cl": 0.03, "Sc": 0.01, "Si": 0.67}, "PBEsol on the mesh": {"C": 0.32, "Cl": 0.03, "Sc": 0.01, "Si": 0.65}}, "isotopes": {"³⁵Cl": {"I": "3/2", "γ/2π_MHz/T": 4.177, "Q_barn": -0.0817, "natural_abundance_percent": 75.78, "tests_on_radicals": {"with s-like spin": {"all_electron_a_in_HSE06_MHz": 75.1, "VASP's_error_percent": {"HSE06": 2, "r²SCAN": -10, "PBEsol": 9}}, "with pure p spin": {"all_electron_a_in_HSE06_MHz": -17.0, "VASP's_error_percent": {"HSE06": -28, "r²SCAN": 82, "PBEsol": -97}}, "VASP's_error_in_b_in_HSE06_percent": 0}}, "⁴⁵Sc": {"I": "7/2", "γ/2π_MHz/T": 10.359, "Q_barn": -0.22, "natural_abundance_percent": 100.0, "tests_on_radicals": {"with pure d spin": {"all_electron_a_in_HSE06_MHz": -230, "VASP's_error_percent": {"HSE06": 3, "r²SCAN": -24, "PBEsol": 4}}, "with s-like spin": {"all_electron_a_in_HSE06_MHz": 1569, "VASP's_error_percent": {"HSE06": -4, "r²SCAN": 1, "PBEsol": -4}}, "VASP's_error_in_b_in_HSE06_percent": 13}}, "²⁹Si": {"I": "1/2", "γ/2π_MHz/T": -8.465, "natural_abundance_percent": 4.6832, "tests_on_radicals": {"with s-like spin": {"all_electron_a_in_HSE06_MHz": -416, "VASP's_error_percent": {"HSE06": 1, "r²SCAN": -5, "PBEsol": 2}}, "with pure p spin": {"all_electron_a_in_HSE06_MHz": -145, "VASP's_error_percent": {"HSE06": 3, "r²SCAN": -15, "PBEsol": 8}}, "VASP's_error_in_b_in_HSE06_percent": -1}}, "¹³C": {"I": "1/2", "γ/2π_MHz/T": 10.708, "natural_abundance_percent": 1.07, "tests_on_radicals": {"with s-like spin": {"all_electron_a_in_HSE06_MHz": 288, "VASP's_error_percent": {"HSE06": 1, "r²SCAN": 9, "PBEsol": 5}}, "with pure p spin": {"all_electron_a_in_HSE06_MHz": 83.2, "VASP's_error_percent": {"HSE06": 5, "r²SCAN": 40, "PBEsol": 19}}, "VASP's_error_in_b_in_HSE06_percent": 3}}}, "about_the_shells": "No symmetry was imposed on the runs. The approximate point group has those of the crystal's operations that keep the nearby atoms within 0.07 Å (0.2 Å in a flexible network, if its bonds match), and the main spins and their couplings within 15%, in HSE06 or on a mesh if one was run. Spins and tensors are averaged over it, since the supercell and its k-point often have less symmetry than the defect. Where they split like nuclei by more than that, the group found is too low. A shell is the nuclei of one element that lie about as far from the defect's middle and whose principal values match within about 5% of the largest, by symmetry or by chance. Its values are their mean, and its place, neighbours and axis are those of one of them. Only the defect's own atoms, those with the most spin and the most strongly coupled are given, and none that lies nearly as close to the defect's image in the next cell. The values are for one frozen structure, whose spin can be gathered on fewer atoms than ESR finds. A real centre that hops or tunnels between like distortions shows their average, and one on another of the host's sites may differ.", "approximate_point_group": "C1", "shells": [{"nucleus": "³⁵Cl", "count": 1, "role": "the defect's own", "place_Å": "0.98 0.56 -0.30", "from_the_nearest_atom_with_the_most_spin_Å": 2.38, "neighbours": "2 Si at 2.14 to 2.38 Å and 1 Sc at 2.33 Å", "spin_on_each_atom": {"HSE06": 0.025, "DD-PBE0": 0.026, "r²SCAN": 0.025, "PBEsol": 0.028, "PBEsol on the mesh": 0.025}, "spin_in_its_sphere_in_HSE06": {"s": 0.005, "p": 0.006, "d": 0.005}, "isotropic_a_MHz": {"HSE06": 45.9, "DD-PBE0": 45.7, "r²SCAN": 43.0, "PBEsol": 43.5, "PBEsol on the mesh": 35.9}, "axial_b_MHz": {"HSE06": 2.55, "DD-PBE0": 2.58, "r²SCAN": 2.43, "PBEsol": 2.6, "PBEsol on the mesh": 2.46}, "principal_values_in_HSE06_MHz": [51.0, 44.3, 42.4], "axis_of_b_in_HSE06": "0.37 0.53 0.76", "quadrupole_coupling_eQVzz/h_MHz": {"HSE06": -19.9, "DD-PBE0": -19.7, "r²SCAN": -19.7, "PBEsol": -18.7, "PBEsol on the mesh": -19.8}, "η_in_HSE06": 0.46}, {"nucleus": "⁴⁵Sc", "count": 1, "role": "the defect's own", "place_Å": "-0.98 -0.56 0.30", "from_the_nearest_atom_with_the_most_spin_Å": 3.7, "neighbours": "3 C at 2.06 to 2.14 Å and 1 Cl at 2.33 Å", "spin_on_each_atom": {"HSE06": 0.007, "DD-PBE0": 0.008, "r²SCAN": 0.008, "PBEsol": 0.012, "PBEsol on the mesh": 0.013}, "spin_in_its_sphere_in_HSE06": {"d": 0.005}, "isotropic_a_MHz": {"HSE06": -0.48, "DD-PBE0": -0.03, "r²SCAN": 0.17, "PBEsol": 1.3, "PBEsol on the mesh": 0.53}, "core's_part_of_a_in_HSE06_MHz": -0.82, "axial_b_MHz": {"HSE06": 0.62, "DD-PBE0": 0.71, "r²SCAN": 0.66, "PBEsol": 1.01, "PBEsol on the mesh": 0.85}, "principal_values_in_HSE06_MHz": [-1.46, 0.76, -0.76], "axis_of_b_in_HSE06": "0.73 0.68 -0.01", "quadrupole_coupling_eQVzz/h_MHz": {"HSE06": -29.8, "DD-PBE0": -29.6, "r²SCAN": -28.5, "PBEsol": -29.3, "PBEsol on the mesh": -29.0}, "η_in_HSE06": 0.64}, {"nucleus": "²⁹Si", "count": 1, "role": "the one with the most spin in HSE06", "place_Å": "0.69 2.73 0.62", "neighbours": "3 C at 1.83 to 1.84 Å, 1 Cl at 2.38 Å and 3 Si at 2.63 to 2.64 Å", "spin_on_each_atom": {"HSE06": 0.308, "DD-PBE0": 0.292, "r²SCAN": 0.308, "PBEsol": 0.246, "PBEsol on the mesh": 0.256}, "spin_in_its_sphere_in_HSE06": {"s": 0.013, "p": 0.129, "d": 0.015}, "isotropic_a_MHz": {"HSE06": -101, "DD-PBE0": -90.5, "r²SCAN": -117, "PBEsol": -74.2, "PBEsol on the mesh": -81.0}, "axial_b_MHz": {"HSE06": -44.3, "DD-PBE0": -42.3, "r²SCAN": -43.3, "PBEsol": -36.5, "PBEsol on the mesh": -37.8}, "principal_values_in_HSE06_MHz": [-190, -56.8, -56.7], "axis_of_b_in_HSE06": "-0.02 0.94 0.35"}, {"nucleus": "²⁹Si", "count": 1, "caution": "Some of these results are doubtful; see the notes after them.", "place_Å": "-0.85 4.85 0.42", "from_the_nearest_atom_with_the_most_spin_Å": 2.63, "neighbours": "4 C at 1.88 to 1.89 Å and 1 Si at 2.63 Å", "spin_on_each_atom": {"HSE06": 0.059, "DD-PBE0": 0.058, "r²SCAN": 0.057, "PBEsol": 0.052, "PBEsol on the mesh": 0.05}, "spin_in_its_sphere_in_HSE06": {"s": 0.005, "p": 0.004, "d": 0.014}, "isotropic_a_MHz": {"HSE06": -42.1, "DD-PBE0": -43.6, "r²SCAN": -39.0, "PBEsol": -47.7, "PBEsol on the mesh": -24.9}, "axial_b_MHz": {"HSE06": -1.5, "DD-PBE0": -1.52, "r²SCAN": -1.41, "PBEsol": -1.51, "PBEsol on the mesh": -1.38}, "principal_values_in_HSE06_MHz": [-45.1, -40.7, -40.5], "axis_of_b_in_HSE06": "0.84 -0.04 0.55", "notes_on_the_results": {"caution": ["Between the one k-point and the mesh, PBEsol differs by over a third in this shell's largest hyperfine coupling, so every method is rough there."]}}, {"nucleus": "¹³C", "count": 1, "place_Å": "2.28 3.11 -0.22", "from_the_nearest_atom_with_the_most_spin_Å": 1.84, "neighbours": "4 Si at 1.84 to 1.90 Å", "spin_on_each_atom": {"HSE06": 0.029, "DD-PBE0": 0.028, "r²SCAN": 0.027, "PBEsol": 0.027, "PBEsol on the mesh": 0.028}, "spin_in_its_sphere_in_HSE06": {"s": 0.004, "p": 0.005}, "isotropic_a_MHz": {"r²SCAN": 34.6, "PBEsol": 29.5, "PBEsol on the mesh": 21.5}, "core's_part_of_a_in_HSE06_MHz": -0.32, "axial_b_MHz": {"HSE06": 1.92, "DD-PBE0": 1.84, "r²SCAN": 1.99, "PBEsol": 1.64, "PBEsol on the mesh": 1.98}, "principal_values_in_HSE06_MHz": [35.1, 29.6, 29.2], "axis_of_b_in_HSE06": "-0.58 0.43 0.69"}, {"nucleus": "¹³C", "count": 1, "place_Å": "0.69 2.17 2.37", "from_the_nearest_atom_with_the_most_spin_Å": 1.83, "neighbours": "4 Si at 1.83 to 1.90 Å", "spin_on_each_atom": {"HSE06": 0.03, "DD-PBE0": 0.029, "r²SCAN": 0.029, "PBEsol": 0.029, "PBEsol on the mesh": 0.03}, "spin_in_its_sphere_in_HSE06": {"s": 0.004, "p": 0.004}, "isotropic_a_MHz": {"HSE06": 29.4, "DD-PBE0": 28.8, "r²SCAN": 32.6, "PBEsol": 26.6, "PBEsol on the mesh": 25.1}, "core's_part_of_a_in_HSE06_MHz": -0.06, "axial_b_MHz": {"HSE06": 1.84, "DD-PBE0": 1.75, "r²SCAN": 1.88, "PBEsol": 1.57, "PBEsol on the mesh": 1.82}, "principal_values_in_HSE06_MHz": [33.1, 27.7, 27.4], "axis_of_b_in_HSE06": "0.08 0.95 -0.30"}, {"nucleus": "¹³C", "count": 1, "place_Å": "-2.39 5.72 -0.22", "from_the_nearest_atom_with_the_most_spin_Å": 4.37, "neighbours": "4 Si at 1.86 to 1.90 Å", "spin_on_each_atom": {"HSE06": 0.013, "DD-PBE0": 0.013, "r²SCAN": 0.013, "PBEsol": 0.013, "PBEsol on the mesh": 0.016}, "spin_in_its_sphere_in_HSE06": {"s": 0.004, "p": 0.004}, "isotropic_a_MHz": {"HSE06": 29.3, "DD-PBE0": 30.1, "r²SCAN": 29.0, "PBEsol on the mesh": 24.3}, "core's_part_of_a_in_HSE06_MHz": -0.04, "axial_b_MHz": {"HSE06": 0.93, "DD-PBE0": 0.9, "r²SCAN": 0.92, "PBEsol": 0.81, "PBEsol on the mesh": 1.17}, "principal_values_in_HSE06_MHz": [31.1, 28.5, 28.2], "axis_of_b_in_HSE06": "0.68 -0.27 0.68"}, {"nucleus": "¹³C", "count": 1, "place_Å": "0.68 3.96 4.83", "from_the_nearest_atom_with_the_most_spin_Å": 4.38, "neighbours": "4 Si at 1.88 to 1.89 Å", "spin_on_each_atom": {"HSE06": 0.015, "DD-PBE0": 0.015, "r²SCAN": 0.015, "PBEsol": 0.014, "PBEsol on the mesh": 0.016}, "spin_in_its_sphere_in_HSE06": {"s": 0.003, "p": 0.007}, "isotropic_a_MHz": {"HSE06": 23.7, "DD-PBE0": 23.4, "r²SCAN": 23.8, "PBEsol": 22.7, "PBEsol on the mesh": 21.2}, "core's_part_of_a_in_HSE06_MHz": -0.91, "axial_b_MHz": {"HSE06": 1.41, "DD-PBE0": 1.37, "r²SCAN": 1.4, "PBEsol": 1.23, "PBEsol on the mesh": 1.58}, "principal_values_in_HSE06_MHz": [26.6, 22.4, 22.3], "axis_of_b_in_HSE06": "0.01 0.06 1.00"}], "agreement_between_methods": {"about": "Each is against HSE06. The overlap is 1 − Σ|s − s′|/Σ(|s| + |s′|) over all atoms, and is 1 where their spins are the same. The counts and the mean are over the shells above that have a principal value of 5 MHz or more in HSE06, and the mean is of the changes' sizes, in the principal value whose axis lies nearest to that of HSE06's largest.", "DD-PBE0": {"overlap_of_the_atoms'_spins": 0.97, "shells_with_the_same_sign_of_a": "7 of 7", "same_strongest_shell": true, "mean_change_in_the_largest_principal_value_percent": 3}, "r²SCAN": {"overlap_of_the_atoms'_spins": 0.99, "shells_with_the_same_sign_of_a": "7 of 7", "same_strongest_shell": true, "mean_change_in_the_largest_principal_value_percent": 6}, "PBEsol": {"overlap_of_the_atoms'_spins": 0.9, "shells_with_the_same_sign_of_a": "7 of 7", "same_strongest_shell": true, "mean_change_in_the_largest_principal_value_percent": 10}}, "host_crystal": {"space_group": "P6_3mc", "primitive_cell_Å": ["3.0779 0.0000 0.0000", "-1.5390 2.6655 0.0000", "0.0000 0.0000 10.0772"], "supercell_matrix": [[0, 4, 0], [2, -1, -1], [-5, -2, 0]], "nearest_image_Å": 12.3}, "run_times": ["a rough start in PBEsol or PBEsol+U, an HSE06 relaxation, and the couplings in HSE06 and then in the three other methods, and in PBEsol on a mesh, in VASP (160 atoms): 3,726 s on 16 vCPUs (Intel Xeon)."]}